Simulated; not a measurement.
{"formula": "BaCa(CO3)2", "space_group": "P321", "property": "piezoelectric response", "method": {"name": "r²SCAN, from the Berry phases and stresses of strained cells, the Born charges and the vibrations at Γ, at 0 K", "program": "dft", "known_error": "In our tests of r²SCAN on three crystals like wurtzite, d₃₃ was 2 to 20% from the measured one, and a soft crystal's coefficients, or those whose electrons' and atoms' parts largely cancel, can be much further off."}, "notes": ["The coefficients are the independent ones of one domain, in Voigt's notation, with x along a and y in the plane of a and b. e is for a held strain, and d for a free crystal.", "The remaining notes are on the crystal's structure and ground state.", "The gap in r²SCAN is typically 20 to 30% too narrow, by our tests."], "caution": "Some of these results are doubtful; see the notes after them.", "values": {"largest_longitudinal_e_C_per_m2": 0.02, "largest_longitudinal_d_pC_per_N": 0.4, "largest_shear_d_pC_per_N": 0.7, "size_of_hydrostatic_d_pC_per_N": 0.0, "largest_longitudinal_g_mV_m_per_N": 5.3, "largest_thickness_coupling_k2_percent": 0.0, "largest_shear_thickness_coupling_k2_percent": 0.0, "largest_clamped_film_e31f_C_per_m2": 0.04, "largest_harvesting_figure_GPa": 0.0, "e_C_per_m2": {"e11": -0.02, "e14": 0.0}, "d_pC_per_N": {"d11": -0.4, "d14": 0.0}, "elastic_constants_GPa": {"C11": 127, "C12": 62.2, "C13": 39.4, "C33": 82.2, "C44": 23.5, "C14": -3.4}}, "structure": {"cell": {"a": 8.69, "c": 6.125}, "sites": [["Ba", "3e", 0.3122, 0, 0], ["Ca", "3f", 0.6387, 0, 0.5], ["C", "2c", 0, 0, 0.2656], ["C", "2d", "1/3", "2/3", 0.1833], ["C", "2d", "1/3", "2/3", 0.6439], ["O", "6g", 0.0051, 0.8547, 0.2593], ["O", "6g", 0.1791, 0.6539, 0.1807], ["O", "6g", 0.1902, 0.5139, 0.6401]], "relaxed_in": "r²SCAN", "starting_structure": "a measured one from the Crystallography Open Database"}, "ground_state": {"method": "r²SCAN", "program": "dft", "energy_above_hull_meV_per_atom": 0, "magnetic_order": "none"}, "notes_on_the_results": {"notes": ["The longitudinal e is largest in size along a, at −0.02 C/m². Of that, +0.08 comes from the electrons with the atoms held, and −0.10 from the atoms' shifts, to which the vibration at 183 cm⁻¹ (78% O and 12% C, by kinetic energy) gives −0.09.", "A plate's most nearly longitudinal thickness vibration has a coupling k² of under 0.1%, however the plate is cut. A shear thickness vibration's k² is under 0.1% in any cut.", "In a film that its substrate holds in the plane, the transverse coefficient e₃₁,f, which is the charge on its faces for a stretch in the plane, is up to 0.04 C/m² in size, with the film's normal along a. The harvesting figure e₃₁,f²/ε is under 0.1 GPa.", "In size, the largest longitudinal d is 0.4 pC/N, along a. The largest voltage coefficient g of a plate with electrodes on its faces, which is d over the free crystal's permittivity, both along its normal, is 5.3 mV m/N, along a. The largest shear coefficient of any cut is 0.7 pC/N in size, with the field along (x, y, z) = (0.00, 1.00, 0.03), and the shear in a plane that contains the field. The crystal isn't polar, so an equal pressure on all sides gives no polarisation.", "No total e here reaches 0.1 C/m², and two programs' values can differ by 0.02 C/m², so e and the figures that follow from it are rough."]}, "run_times": {"this_property": ["r²SCAN DFPT Γ-point phonons, permittivity and Born charges with their ground state (30 atoms, 36 k-points, further k-points of its own for the field's response): 93 s on 16 vCPUs (AMD EPYC).", "r²SCAN single point with Berry-phase polarisation, 5 runs (30 atoms, 36 k-points): 80 s to 1.9 min each on 4 vCPUs (AMD EPYC), summing to 8.9 min.", "Together these used 60 vCPU-minutes."]}}